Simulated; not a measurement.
{"title": "H₂O breaking the Si–Si back bond of (*Ge)(*GeH)(*Si)Si(OH), with a second H₂O as the proton's relay, on Si₀.₅Ge₀.₅(100), with OH on each dimer's Si and H on its Ge, on alternate sides of the row, at site 2", "sort": "cleavage of a back bond", "process": "chemical etching, by neutral molecules or atoms in a vacuum, with no ions, light or solvent", "equation": "(*Ge)(*GeH)(*Si)Si(OH) + H₂O(g) + H₂O(g) → (*Ge)(*GeH)Si(OH)₂ + *SiH + H₂O(g)", "notation": "A star marks an atom that is bound to the rest of the solid, a dot a dangling bond, and (g) one molecule or atom in the gas.", "surface": "Si₀.₅Ge₀.₅(100), with OH on each dimer's Si and H on its Ge, on alternate sides of the row.", "molecules": ["H₂O, water"], "series": [{"series": "A molecule breaks one of a surface atom's bonds (the proton's relay: H₂O; the surface: Si₀.₅Ge₀.₅(100), with OH on each dimer's Si and H on its Ge, on alternate sides of the row; the site: 2; the bond: to *Si (a back bond); the atom's end groups: (OH); the atom's bonds to the solid: 3)", "what_changes": "the etchant", "here": "H₂O"}, {"series": "A molecule breaks one of a surface atom's bonds (the etchant: H₂O; the surface: Si₀.₅Ge₀.₅(100), with OH on each dimer's Si and H on its Ge, on alternate sides of the row; the site: 2; the bond: to *Si (a back bond); the atom's end groups: (OH); the atom's bonds to the solid: 3)", "what_changes": "the proton's relay", "here": "H₂O"}, {"series": "A molecule breaks one of a surface atom's bonds (the etchant: H₂O; the proton's relay: H₂O; the surface: Si₀.₅Ge₀.₅(100), with OH on each dimer's Si and H on its Ge, on alternate sides of the row; the site: 2; the atom's end groups: (OH); the atom's bonds to the solid: 3; the kind of bond: one to the solid)", "what_changes": "the bond", "here": "to *Si (a back bond)"}, {"series": "A molecule breaks one of a surface atom's bonds (the etchant: H₂O; the proton's relay: H₂O; the atom's end groups: (OH); the atom's bonds to the solid: 3; the kind of bond: one to the solid)", "what_changes": "the surface and its site, and where an atom has unlike bonds the one that breaks", "here": "Si₀.₅Ge₀.₅(100), with OH on each dimer's Si and H on its Ge, on alternate sides of the row; site 2; (*Ge)(*GeH)(*Si)Si(OH); bond to *Si (a back bond)"}], "method": {"slab": "The slab was cut from the bulk crystal, with 7 atomic layers and an H-capped back. The lowest 2 layers and their H are held. The best arrangements from annealing with the learned potential PET-MAD-S were at most 0.01 eV lower in DFT. For this record DFT relaxed all but the 32 held atoms of the slab's 84 (Ge₂₈Si₂₈H₂₄O₄), in a periodic cell of 11.07 by 11.07 Å at 90° (1.22 nm²) that is 27.5 Å high. The cell's sides and the held atoms' places were set beforehand, with our DFT code, another plane-wave PAW code.", "dft": "Plane-wave PAW DFT in VASP 6.6.1, with a cutoff of 500 eV, a 2×2 mesh of k-points shifted from Γ by 0.5 and 0.5 of a step, Gaussian smearing of 0.01 eV and a dipole correction. Each gas is one molecule in a box, at the same cutoff. The PAW datasets are VASP's Ge_GW, H_GW, O_GW_new and Si, whose projectors are applied in real space on slabs. Structures were converged on r²SCAN+rVV10's own forces, to 0.03 eV/Å unless a doubt says otherwise, by our optimiser, in which a learned potential only chooses the next point. Each energy is then a single point from a fresh start, with its total moment held at a whole number. Where a closed shell on a slab had orbitals that polarise easily, or a narrow gap, a start with opposed moments was tried too, and a triplet if that won, if the gap was narrow or, in r²SCAN+rVV10, if one atom had filled and empty levels close together. A molecule with a small gap was tried at other total moments. Other methods began from r²SCAN+rVV10's moments, and on a slab kept an open shell's total. The lowest state is given, and that search can miss a lower one. The values in HSE06-D3(BJ), rev-vdW-DF2 and RPBE are such single points on r²SCAN+rVV10's structures, and not those methods' own minima or saddles. RPBE has no dispersion term, so can put a state that dispersion binds, as it does a large adsorbed molecule, far too high. Short launches in RPBE start each run, seed its spins, and print the charges of r²SCAN+rVV10's orbitals, which they then hold still. Their energies and forces, of which VASP can warn, aren't used. HSE06's exact exchange is on VASP's coarser grid (PRECFOCK = Fast), which by an estimate puts about 1% of such cases off by 0.02 to 0.05 eV, or over 10% of a small value.", "search": "Paths were searched with the potential PET-MAD (PET-MAD-S 1.6, learned from r²SCAN without spin), with D3(BJ) added. From 1 choice of reacting atoms it relaxed 179 poses with the bonds half made, tried to climb from 26 of them to saddles, and drove the bonds from 16 other starts, and found 17 paths, repeats included. 8 of the lowest paths were then tried in DFT. The record gives one that runs downhill from the gas if there is one, and otherwise the lowest, preferring those without side reactions. Each saddle has a negative curvature in DFT, and was followed down on both sides. A lower path, or another reaction altogether, may exist. Any barrier between the gas and the path's start wasn't searched for in DFT. Beside those counts, a second search from 40 new starts, with another learned potential, offered DFT two further paths. The lowest product was also sought by a second search, from new starts. Adsorbed forms were then sought again, by 236 relaxations on PET-MAD, this time also keeping those in which a proton passes to a base. DFT relaxed none of the new forms.", "clusters": "A value “on a cluster” is the slab's in HSE06-D3(BJ), plus the named method's less HSE06-D3(BJ)'s on H20Ge4O3Si5, which is cut from each structure around the reacting atoms, with H on its 13 cut bonds. A gas is its own cluster. Those runs are PySCF's, all-electron and scalar-relativistic (X2C), with density fitting and no counterpoise correction. The functionals are in x2c-TZVPPall with added diffuse functions, and the VV10 and rVV10 terms are evaluated on densities that were converged without them. Whatever the cluster leaves out, such as most of a molecule's binding by dispersion, stays the hybrid's. As a test of the cut, the change from r²SCAN+rVV10 to HSE06-D3(BJ) in the barrier differs by 0.05 eV between cluster and slab, or 3% of that value. In six steps of deposition, ωB97M-V's values on a cluster lay a mean 0.07 eV (6%) from its values on the whole slab in our DFT code, mostly binding more, and 0.19 eV (25%) for one adsorption.", "zero_point_terms": "They are harmonic, from the vibrations of 17 atoms at and around the reacting bonds, with all the others held. DFT's are from central differences of 0.03 Å, which soften the turning of an X–H, so that a free H₂'s or HF's reads up to about 200i cm⁻¹. "}, "known_errors": ["Where 17 saddles from the same search were set against experiments, mostly for small molecules on silicon and metals, r²SCAN+rVV10's energy from the gas was off by 0.38 eV on average (70% of their mean size), and too low in 16. Against seven measured activation energies of eliminations from silanes, halodisilanes and germanes in the gas, r²SCAN+rVV10 with zero-point terms was off by 0.18 eV on average (8%), and missed our mark on the changes between like reactions (0.28 eV off, or about 100% of their mean size). On those molecules ωB97M-V (7%) and CCSD(T) (5%) met our marks. The highest step of one atom's removal didn't predict the measured activation energies of eight whole etches of Si and SiO₂, and missed our mark. Three of those, all by halogens or their atoms, had a stage for which no path to a stable product was found, and the other five were off by 0.8 eV on average (about 80%). These checks, and any counts of repeated searches, are from calculations in our DFT code, another code. The quickest 26 of 28 steps that were searched afresh in both codes had the same sort of outcome, though in one a search found only a part of the path. Their r²SCAN+rVV10 barriers and other energies differed by a mean 0.018 eV (under 2%), and by at most 0.05 eV but for two reaction energies (0.13 and 0.28 eV), whose searches probably found different products. The other 2 weren't compared.", "In a random 44 steps with a whole barrier, a harder search from another seed moved that by a mean 0.04 eV (3%), and lowered no highest saddle by over 0.05 eV, but in two it found only a barrier 0.3 or 0.5 eV (5 or 48%) higher. Of eight with a partial or stray path, it lowered one by 1.05 eV (75% of those barriers' mean). Of 11 with no barrier, it gave a saddle in one. ", "Energies are electronic ones, extrapolated to no smearing, with no zero-point, thermal or entropy terms and no spin–orbit coupling. They hold for this slab and coverage, and the slab's size wasn't varied for this case.", "A lower adsorbed form may still lie nearby. "], "doubts": ["The alloy is one random arrangement, with each layer half Ge and every dimer Si–Ge, whereas Ge gathers at a real face."], "reacting_bonds": {"mechanism_searched": "The reacting Si atom gains OH, and the Si atom from which it parts gains H. The proton goes by way of a second H₂O, which takes it and gives up one of its own.", "site_and_mechanism": "by a relay", "bonds_to_form": ["Si49–O85", "O88–H86", "Si42–H89"], "bonds_to_break": ["O85–H86", "O88–H89", "Si49–Si42"]}, "outcome": "One saddle was found on the path.", "values": [{"quantity": "barrier", "definition": "The energy of the saddle less that of the adsorbed complex. The path itself starts 0.27 eV above the latter, and no barrier between those two was calculated.", "eV": {"r²SCAN+rVV10": 1.73, "HSE06-D3(BJ)": 1.85, "rev-vdW-DF2": 1.67, "RPBE": 2.01, "ωB97M-V on a cluster": 1.86}, "agreement": "The slab's 3 methods with dispersion span 0.18 eV, or 10% of r²SCAN+rVV10's value.", "zero_point_term_to_add_eV": {"r²SCAN+rVV10": -0.12}}, {"quantity": "saddle's energy from the gas", "definition": "The energy of the saddle less that of the reactants apart. It's negative where the saddle lies below the gas's level.", "eV": {"r²SCAN+rVV10": 0.36, "HSE06-D3(BJ)": 0.57, "rev-vdW-DF2": 0.36, "RPBE": 1.41, "ωB97M-V on a cluster": 0.61}, "agreement": "The slab's 3 methods with dispersion agree on the sign, and span 0.21 eV, or 58% of r²SCAN+rVV10's value. RPBE, without dispersion, has the same sign as r²SCAN+rVV10.", "zero_point_term_to_add_eV": {"r²SCAN+rVV10": 0.08}}, {"quantity": "reverse barrier", "definition": "The energy of the saddle less that of the path's end.", "eV": {"r²SCAN+rVV10": 1.49, "HSE06-D3(BJ)": 1.46, "rev-vdW-DF2": 1.34, "RPBE": 1.39, "ωB97M-V on a cluster": 1.74}, "agreement": "The slab's 3 methods with dispersion span 0.15 eV, or 10% of r²SCAN+rVV10's value.", "zero_point_term_to_add_eV": {"r²SCAN+rVV10": -0.04}}, {"quantity": "adsorption energy", "definition": "The energy of the adsorbed complex less that of the reactants apart. It's negative where the gas binds, before it reacts. Only places near the reacting sites were searched.", "eV": {"r²SCAN+rVV10": -1.37, "HSE06-D3(BJ)": -1.28, "rev-vdW-DF2": -1.31, "RPBE": -0.6, "ωB97M-V on a cluster": -1.25}, "agreement": "The slab's 3 methods with dispersion agree on the sign, and span 0.09 eV, or 7% of r²SCAN+rVV10's value. RPBE, without dispersion, has the same sign as r²SCAN+rVV10.", "zero_point_term_to_add_eV": {"r²SCAN+rVV10": 0.2}}, {"quantity": "reaction energy", "definition": "The energy of the products apart less that of the reactants apart. It's negative where the step releases energy. The surface after was relaxed from this path's end, and may not be in its lowest form.", "eV": {"r²SCAN+rVV10": -0.59, "HSE06-D3(BJ)": -0.41, "rev-vdW-DF2": -0.48, "RPBE": 0.0, "ωB97M-V on a cluster": -0.63}, "agreement": "The slab's 3 methods with dispersion agree on the sign, and span 0.18 eV, or 31% of r²SCAN+rVV10's value.", "zero_point_term_to_add_eV": {"r²SCAN+rVV10": 0.02}}, {"quantity": "reaction energy to the lowest product found", "definition": "The same equation's energy, to the lowest product of a separate search over sites and conformers, which a learned potential proposed and DFT relaxed. No path to that product was calculated. This case's series take this value. Its route or site: by a relay. In it Si42 is bonded to H89, Si37, Si34 and Ge50; Si49 is bonded to O85, O73, Ge52 and Ge41; O85 is bonded to H87 and Si49; H89 is bonded to Si42.", "eV": {"r²SCAN+rVV10": -0.7, "HSE06-D3(BJ)": -0.5, "rev-vdW-DF2": -0.58, "RPBE": -0.1}, "agreement": "The slab's 3 methods with dispersion agree on the sign, and span 0.20 eV, or 29% of r²SCAN+rVV10's value. RPBE, without dispersion, has the same sign as r²SCAN+rVV10."}, {"quantity": "reaction energy before anything leaves", "definition": "The energy of the path's end less that of the reactants apart.", "eV": {"r²SCAN+rVV10": -1.13, "HSE06-D3(BJ)": -0.89, "rev-vdW-DF2": -0.98, "RPBE": 0.01, "ωB97M-V on a cluster": -1.13}, "agreement": "The slab's 3 methods with dispersion agree on the sign, and span 0.24 eV, or 21% of r²SCAN+rVV10's value.", "zero_point_term_to_add_eV": {"r²SCAN+rVV10": 0.12}}, {"quantity": "desorption energy of what leaves", "definition": "The energy of the products apart less that of the path's end. It includes the surface's relaxation afterwards, and no barrier to it was searched for.", "eV": {"r²SCAN+rVV10": 0.54, "HSE06-D3(BJ)": 0.48, "rev-vdW-DF2": 0.5, "RPBE": -0.01, "ωB97M-V on a cluster": 0.5}, "agreement": "The slab's 3 methods with dispersion agree on the sign, and span 0.06 eV, or 11% of r²SCAN+rVV10's value.", "zero_point_term_to_add_eV": {"r²SCAN+rVV10": -0.1}}], "rate_constants": {"about": "log₁₀ of rates in s⁻¹ over one saddle at one site, by harmonic transition-state theory. Each takes its method's energies, and r²SCAN+rVV10's quantum vibrations of the atoms that the zero-point terms cover, with those under 50 cm⁻¹ raised to that. The spread is that of the methods with dispersion. It isn't the whole error, since tunnelling, other paths, anharmonic motion and the other atoms' entropy are left out. None is given where a barrier is too low for the theory, or from a molecule that the method binds by under 3kT. They haven't been checked against measurements, and aren't rates of growth or etching.", "tables": [{"of": "From the adsorbed complex over the saddle. The molecule can desorb instead, so this doesn't rank gases by how readily they react.", "rates": [{"celsius": 25, "log10_per_second": {"r²SCAN+rVV10": -15.8, "HSE06-D3(BJ)": -17.8, "rev-vdW-DF2": -14.7, "RPBE": -20.5, "ωB97M-V on a cluster": -18.0}, "spread_in_decades": 3.3}, {"celsius": 250, "log10_per_second": {"r²SCAN+rVV10": -4.4, "HSE06-D3(BJ)": -5.5, "rev-vdW-DF2": -3.8, "RPBE": -7.0, "ωB97M-V on a cluster": -5.6}, "spread_in_decades": 1.8}, {"celsius": 600, "log10_per_second": {"r²SCAN+rVV10": 1.7, "HSE06-D3(BJ)": 1.0, "rev-vdW-DF2": 2.1, "RPBE": 0.1, "ωB97M-V on a cluster": 1.0}, "spread_in_decades": 1.1}]}, {"of": "Backwards from the path's end over the saddle. The molecule can desorb instead, so this doesn't rank gases by how readily they react.", "rates": [{"celsius": 25, "log10_per_second": {"r²SCAN+rVV10": -12.3, "HSE06-D3(BJ)": -11.7, "rev-vdW-DF2": -9.8, "RPBE": null, "ωB97M-V on a cluster": -16.5}, "spread_in_decades": 6.7}, {"celsius": 250, "log10_per_second": {"r²SCAN+rVV10": -1.9, "HSE06-D3(BJ)": -1.5, "rev-vdW-DF2": -0.4, "RPBE": null, "ωB97M-V on a cluster": -4.3}, "spread_in_decades": 3.9}, {"celsius": 600, "log10_per_second": {"r²SCAN+rVV10": 3.6, "HSE06-D3(BJ)": 3.8, "rev-vdW-DF2": 4.5, "RPBE": null, "ωB97M-V on a cluster": 2.2}, "spread_in_decades": 2.3}]}]}, "states": {"about": "All of these are r²SCAN+rVV10's, unless a key names another method. An atom's number is its place in the cell, and a bonded neighbour is any atom within about 1.3 times the sum of the covalent radii, which at a saddle can be a mere contact. Energies count from the surface before the step, with any arriving gas far away. An imaginary wavenumber is from DFT's curvature along a direction that the optimiser's model gave, so its size is roughly a lower limit. Stiff vibrations are the harmonic ones above 1300 cm⁻¹, of the atoms around the reacting bonds alone. A slab's gap and edges are those of the whole thin slab at its k-points, surface states and underside included, so they aren't the material's own. Those points omit Γ, so they can overstate even the slab's gap, and serve only to compare states. Where a molecule has no bound empty level, its LUMO is a state of its box. The dipole is the whole cell's, and is positive where its positive end is on top. Bader's charges are left out where their basins were doubtful, and on a slab with covalent bonds between like atoms, where their signs can mislead. Hirshfeld's are on another scale, and are usually several times smaller. ", "in_order": [{"state": "the surface before the step", "is": "a minimum", "lengths_Å": {"Si49–Si42": 2.36}, "stiff_vibrations_per_cm": [2059, 2065, 3799], "bonded_neighbours_Å": {"Si42": "Si37 2.36, Si49 2.36, Si34 2.38, Ge50 2.41", "Si49": "O73 1.66, Si42 2.36, Ge41 2.40, Ge52 2.47"}, "hirshfeld_charges_e": {"Si42": -0.01, "Si49": 0.17}, "gap_eV": {"r²SCAN+rVV10": 1.49, "HSE06-D3(BJ)": 1.89}, "band_edges_from_the_vacuum_eV": {"r²SCAN+rVV10": {"highest_filled": -4.73, "lowest_empty": -3.24}, "HSE06-D3(BJ)": {"highest_filled": -4.99, "lowest_empty": -3.1}}, "dipole_e_Å": 0.22}, {"state": "the first arriving gas", "is": "a molecule of H₂O", "lengths_Å": {"O85–H86": 0.96}, "stiff_vibrations_per_cm": [1629, 3778, 3882], "bonded_neighbours_Å": {"O85": "H86 0.96, H87 0.96", "H86": "O85 0.96"}, "hirshfeld_charges_e": {"O85": -0.31, "H86": 0.15}, "homo_lumo_gap_eV": {"r²SCAN+rVV10": 7.19, "HSE06-D3(BJ)": 7.95}}, {"state": "the second arriving gas", "is": "a molecule of H₂O", "lengths_Å": {"O88–H89": 0.96}, "stiff_vibrations_per_cm": [1629, 3778, 3882], "bonded_neighbours_Å": {"O88": "H89 0.96, H90 0.96", "H89": "O88 0.96"}, "hirshfeld_charges_e": {"O88": -0.31, "H89": 0.15}, "homo_lumo_gap_eV": {"r²SCAN+rVV10": 7.19, "HSE06-D3(BJ)": 7.95}}, {"state": "the adsorbed complex", "is": "a minimum off the path, the lowest that was found with the gas whole, which may lie at another site", "energy_eV": -1.37, "lengths_Å": {"O88–H86": 3.91, "O85–H86": 0.96, "O88–H89": 0.97, "O88–H77": 1.73, "O85–H74": 1.77}, "bonded_neighbours_Å": {"H74": "O73 0.98", "H77": "O76 0.99", "O85": "H86 0.96, H87 0.98", "H86": "O85 0.96", "O88": "H89 0.97, H90 0.97", "H89": "O88 0.97"}, "hirshfeld_charges_e": {"H74": 0.11, "H77": 0.12, "O85": -0.25, "H86": 0.17, "O88": -0.25, "H89": 0.13}, "gap_eV": {"r²SCAN+rVV10": 1.47, "HSE06-D3(BJ)": 1.88}, "dipole_e_Å": 0.19}, {"state": "the path's start", "is": "a minimum", "energy_eV": -1.1, "lengths_Å": {"Si49–O85": 3.83, "O88–H86": 2.02, "Si42–H89": 3.71, "O85–H86": 0.97, "O88–H89": 0.97, "Si49–Si42": 2.36}}, {"state": "the saddle", "is": "a saddle", "energy_eV": 0.36, "lengths_Å": {"Si49–O85": 1.71, "O88–H86": 1.01, "Si42–H89": 1.89, "O85–H86": 1.59, "O88–H89": 1.14, "Si49–Si42": 3.38}, "angles_deg": {"H86–O85–Si49": 128, "Si42–Si49–O85": 77, "O85–H86–O88": 147, "H89–O88–H86": 94, "O88–H89–Si42": 165, "Si49–Si42–H89": 66}, "imaginary_wavenumber_per_cm": 433, "stiff_vibrations_per_cm": [1529, 1601, 2022, 2062, 3002, 3332, 3698, 3748], "bonded_neighbours_Å": {"Si42": "H89 1.89, Si37 2.36, Si34 2.37, Ge50 2.41", "Si49": "O73 1.69, O85 1.71, Ge52 2.42, Ge41 2.46", "O85": "H87 0.97, Si49 1.71", "H86": "O88 1.01", "O88": "H90 0.99, H86 1.01, H89 1.14", "H89": "O88 1.14, Si42 1.89"}, "hirshfeld_charges_e": {"Si42": -0.08, "Si49": 0.28, "O85": -0.25, "H86": 0.14, "O88": -0.12, "H89": 0.06}, "gap_eV": {"r²SCAN+rVV10": 1.39, "HSE06-D3(BJ)": 1.77}, "dipole_e_Å": 0.62}, {"state": "the path's end", "is": "a minimum", "energy_eV": -1.13, "lengths_Å": {"Si49–O85": 1.67, "O88–H86": 0.97, "Si42–H89": 1.49, "O85–H86": 1.88, "O88–H89": 2.79, "Si49–Si42": 3.7}, "stiff_vibrations_per_cm": [1595, 2065, 2089, 2151, 3609, 3689, 3744, 3789], "bonded_neighbours_Å": {"Si42": "H89 1.49, Si37 2.35, Si34 2.35, Ge50 2.39", "Si49": "O85 1.67, O73 1.68, Ge52 2.42, Ge41 2.47", "O85": "H87 0.96, Si49 1.67", "H86": "O88 0.97", "O88": "H90 0.97, H86 0.97", "H89": "Si42 1.49"}, "hirshfeld_charges_e": {"Si42": 0.07, "Si49": 0.31, "O85": -0.26, "H86": 0.11, "O88": -0.27, "H89": -0.09}, "gap_eV": {"r²SCAN+rVV10": 1.66, "HSE06-D3(BJ)": 2.06}, "dipole_e_Å": 0.44}, {"state": "the surface after the step", "is": "a minimum", "lengths_Å": {"Si49–O85": 1.65, "Si42–H89": 1.49, "Si49–Si42": 3.71}, "stiff_vibrations_per_cm": [2072, 2094, 2184, 3735, 3810], "bonded_neighbours_Å": {"Si42": "H89 1.49, Si37 2.34, Si34 2.35, Ge50 2.39", "Si49": "O85 1.65, O73 1.68, Ge52 2.43, Ge41 2.46", "O85": "H87 0.96, Si49 1.65", "H89": "Si42 1.49"}, "hirshfeld_charges_e": {"Si42": 0.06, "Si49": 0.31, "O85": -0.29, "H89": -0.08}, "gap_eV": {"r²SCAN+rVV10": 1.67, "HSE06-D3(BJ)": 2.07}, "band_edges_from_the_vacuum_eV": {"r²SCAN+rVV10": {"highest_filled": -4.56, "lowest_empty": -2.9}, "HSE06-D3(BJ)": {"highest_filled": -4.83, "lowest_empty": -2.77}}, "dipole_e_Å": 0.33}, {"state": "the leaving gas", "is": "a molecule of H₂O", "lengths_Å": {"O88–H86": 0.96}, "stiff_vibrations_per_cm": [1635, 3787, 3891], "bonded_neighbours_Å": {"H86": "O88 0.96", "O88": "H90 0.96, H86 0.96"}, "hirshfeld_charges_e": {"H86": 0.15, "O88": -0.31}, "homo_lumo_gap_eV": {"r²SCAN+rVV10": 7.19, "HSE06-D3(BJ)": 7.96}}]}, "structures": {"about": "Positions in Å of the reacting groups and the atoms that hold them, with the vacuum along +z. The minima and saddles are r²SCAN+rVV10's. The slab is periodic in its plane, so two bonded atoms may be printed a cell apart.", "the path's start": "Si34 5.53 8.30 12.64; Si37 8.27 5.54 12.39; Ge41 4.21 4.07 13.94; Si42 6.98 6.86 13.87; Si49 6.04 5.07 15.11; Ge50 8.79 7.84 15.11; Ge52 7.77 3.33 15.16; O73 5.60 5.52 16.67; O85 8.32 6.03 18.04; H86 7.82 6.86 18.04; H87 7.64 5.36 17.89; O88 6.19 8.04 17.85; H89 5.75 7.34 17.34; H90 5.96 8.87 17.41", "the saddle": "Si34 5.60 8.31 12.57; Si37 8.20 5.54 12.44; Ge41 4.26 4.04 14.14; Si42 6.87 6.83 13.90; Si49 5.97 4.26 15.91; Ge50 8.75 7.79 15.06; Ge52 7.98 3.09 15.25; O73 5.50 3.09 17.03; O85 6.12 5.56 17.00; H86 5.61 7.06 16.84; H87 6.10 5.19 17.89; O88 5.20 7.75 16.23; H89 5.68 7.32 15.28; H90 5.49 8.68 16.41", "the path's end": "Si34 5.53 8.36 12.59; Si37 8.26 5.55 12.37; Ge41 4.23 4.03 14.12; Si42 7.01 6.96 13.76; Si49 5.88 4.19 15.94; Ge50 8.78 7.77 15.13; Ge52 7.93 3.10 15.24; O73 5.43 3.04 17.07; O85 5.98 5.59 16.85; H86 5.66 7.41 16.50; H87 6.04 5.38 17.79; O88 5.41 8.24 16.06; H89 6.13 6.02 14.52; H90 5.60 8.97 16.66"}, "run_times": ["search for the step's paths with the learned potential PET-MAD and D3(BJ) (90 atoms): 4,428 s on 16 vCPUs (AMD EPYC).", "starts for a second search with the learned potential PET-MAD and D3(BJ) (90 atoms): 382 s on 8 vCPUs (AMD EPYC).", "searches for saddles and their ends with a learned potential, and not DFT (90 atoms): 146 s on one shared H100.", "single points on a second search's paths with the learned potential PET-MAD and D3(BJ) (90 atoms): 197 s on 4 vCPUs (AMD EPYC).", "search for the lowest product with the learned potential PET-MAD and D3(BJ), 2 runs (87 to 90 atoms): 284 to 340 s each on 16 vCPUs (AMD EPYC).", "first guesses at the step's saddles with the learned potential PET-MAD and D3(BJ) (87 atoms): 151 s on 16 vCPUs (Intel Xeon).", "relaxations with a learned potential, and not DFT (87 atoms): 41 s on one shared H100.", "checks of the proposed structures with the learned potential PET-MAD and D3(BJ) (87 atoms): 13 s on 8 vCPUs (Intel Xeon).", "search for adsorbed complexes with the learned potential PET-MAD and D3(BJ), 2 runs (90 atoms): 806 to 812 s each on 16 vCPUs (AMD EPYC).", "single points of a molecule or a capped cluster in HSE06-D3(BJ), ωB97M-V, r²SCAN+rVV10, in a triple-zeta basis, in PySCF, 5 runs (26 to 32 atoms): 233 to 428 s each on 16 vCPUs (AMD EPYC, Intel Xeon).", "single points of a molecule or a capped cluster in HSE06-D3(BJ), ωB97M-V, r²SCAN+rVV10, in a triple-zeta basis, in PySCF, 2 runs (3 atoms): 10 to 12 s each on 8 vCPUs (AMD EPYC, Intel Xeon)."]}